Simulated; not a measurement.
{"formula": "LiFeP2O7", "space_group": "P2_1", "property": "dielectric response", "method": {"name": "r²SCAN+U (U = 2.5 eV on Fe) finite displacements for the vibrations and the Born charges, by forces and Berry phases, and HSE06 perturbation theory for the electronic permittivity, at 0 K, in its magnetic order", "program": "dft", "known_error": "In our tests of this method on magnetic insulators in which HSE06 gave a value, most of them with a U, the electronic permittivity was typically 5% from the measured one (12 crystals, whose mean errors reached 10%), and the static one typically 7% (15, many measured at room temperature, whose mean errors reached 21%)."}, "notes": ["Perturbation theory here doesn't take r²SCAN with spin, so the electronic permittivity is HSE06's, on the same structure.", "The indices and the reflectance, at normal incidence, hold well below the gap and above the vibrations, and the polarisability is by Clausius and Mossotti's relation. A single permittivity is a mean over directions, and the single index and the reflectance follow from the mean electronic permittivity. The principal indices are listed lowest first, and the birefringence is their spread.", "Tensors have x along a and y in the plane of a and b, and a Born tensor is that of the atom at its site's listed position, with a row for each direction of the field. An element's sites are numbered in the structure's order.", "The listed frequencies are harmonic, at Γ and transverse, with each degenerate set given once. Stability away from Γ wasn't calculated.", "The static permittivity is for a cell that keeps its shape, so it leaves out any part from a piezoelectric strain.", "The remaining notes are on the crystal's structure and ground state.", "In our tests on oxides, the gap in r²SCAN with a U missed measured ones by 0.5 eV on average, and was about as often too wide as too narrow.", "r²SCAN+U can choose the wrong magnetic order, or give one to a crystal that really has none."], "structure": {"cell": {"a": 4.838, "b": 8.106, "c": 6.977, "beta": 109.28}, "sites": [["Li", "2a", 0.1768, 0, 0.1671], ["Fe", "2a", 0.2186, 0.3613, 0.2342], ["P", "2a", 0.2075, 0.0768, 0.5824], ["P", "2a", 0.4019, 0.6809, 0.0235], ["O", "2a", 0.0619, 0.5375, 0.3628], ["O", "2a", 0.134, 0.1648, 0.3792], ["O", "2a", 0.1902, 0.8253, 0.9807], ["O", "2a", 0.2458, 0.516, 0.0115], ["O", "2a", 0.3923, 0.9244, 0.5853], ["O", "2a", 0.3996, 0.2088, 0.7438], ["O", "2a", 0.3962, 0.1801, 0.1029]], "relaxed_in": "r²SCAN+U (U = 2.5 eV on Fe)", "starting_structure": "a measured one from the Crystallography Open Database"}, "values": {"static_permittivity": 7.64, "electronic_permittivity": 2.89, "ionic_permittivity": 4.75, "refractive_index": 1.7, "principal_refractive_indices": [1.669, 1.703, 1.731], "birefringence": 0.062, "reflectance_below_the_gap": 0.067, "electronic_polarisability_Å3_per_formula_unit": 11.9, "static_permittivity_tensor": [[8.08, 0, -0.15], [0, 7.35, 0], [-0.15, 0, 7.49]], "electronic_permittivity_tensor": [[2.98, 0, -0.05], [0, 2.9, 0], [-0.05, 0, 2.8]], "born_charges_e": [{"site": "Li", "mean": 1.1, "tensor": [[1.01, 0.04, 0.05], [-0.04, 1.14, 0.11], [0, 0.14, 1.17]]}, {"site": "Fe", "mean": 3.84, "tensor": [[4.11, -0.44, -0.15], [0.58, 3.98, 0.13], [-0.23, -0.18, 3.42]]}, {"site": "P1", "mean": 4.05, "tensor": [[4.31, -0.3, -0.32], [0.48, 3.71, -0.92], [0.08, -0.39, 4.14]]}, {"site": "P2", "mean": 3.82, "tensor": [[4.08, -0.17, 0.01], [0.44, 3.75, -0.82], [-0.2, -0.9, 3.63]]}, {"site": "O1", "mean": -1.87, "tensor": [[-2.79, 0.84, 0.71], [0.84, -1.56, -0.51], [0.47, -0.35, -1.27]]}, {"site": "O2", "mean": -1.95, "tensor": [[-1.21, -0.2, 0.33], [-0.38, -2.08, 1.18], [0.34, 1.16, -2.57]]}, {"site": "O3", "mean": -1.8, "tensor": [[-2.05, 0.68, -0.53], [0.69, -1.9, 0.36], [-0.57, 0.47, -1.45]]}, {"site": "O4", "mean": -1.79, "tensor": [[-1.61, -0.64, 0.15], [-0.75, -2.34, 0.51], [0.21, 0.68, -1.43]]}, {"site": "O5", "mean": -1.78, "tensor": [[-2.21, 0.88, -0.45], [0.75, -1.75, 0.4], [-0.43, 0.31, -1.39]]}, {"site": "O6", "mean": -1.79, "tensor": [[-1.3, -0.2, -0.61], [-0.25, -1.38, -0.59], [-0.6, -0.54, -2.68]]}, {"site": "O7", "mean": -1.83, "tensor": [[-2.35, 0.28, 0.81], [0.5, -1.57, -0.5], [0.94, -0.42, -1.58]]}], "infrared_active_frequencies_cm-1": [98, 110, 127, 156, 161, 169, 174, 188, 191, 195, 201, 213, 214, 234, 239, 257, 261, 281, 299, 314, 318, 322, 333, 340, 366, 368, 372, 374, 386, 399, 421, 422, 437, 459, 471, 504, 510, 524, 535, 538, 542, 549, 561, 570, 594, 607, 629, 752, 773, 926, 934, 1019, 1026, 1059, 1067, 1069, 1075, 1083, 1096, 1097, 1109, 1117, 1211], "permittivity_that_each_adds": [0.06, 0.01, 0.04, 0.0, 0.04, 0.02, 0.0, 0.11, 0.06, 0.01, 0.27, 0.17, 0.08, 0.14, 0.44, 0.04, 0.01, 0.21, 0.19, 0.25, 0.27, 0.09, 0.34, 0.0, 0.19, 0.1, 0.1, 0.06, 0.06, 0.01, 0.05, 0.01, 0.02, 0.09, 0.0, 0.01, 0.02, 0.04, 0.01, 0.14, 0.0, 0.0, 0.08, 0.02, 0.09, 0.01, 0.0, 0.03, 0.0, 0.17, 0.01, 0.0, 0.0, 0.12, 0.0, 0.05, 0.04, 0.06, 0.22, 0.0, 0.04, 0.04, 0.01], "other_optical_frequencies_cm-1": [], "highest_polar_longitudinal_frequency_cm-1": 1257}, "ground_state": {"method": "r²SCAN+U", "program": "dft", "energy_above_hull_meV_per_atom": 0, "magnetic_order": "antiferromagnetic"}, "notes_on_the_results": {"notes": ["Of the 4.75 that the ions add to the mean permittivity, 0.44 comes from the vibration at 239 cm⁻¹ (kinetic energy 51% Fe and 42% O). The lowest vibration that adds 0.1 or more is at 188 cm⁻¹ (71% O, 14% P and 13% Fe), and adds 0.11. The polar vibrations' mean frequency, weighted by what each adds and taken over inverse squares, is 295 cm⁻¹. That leaves out those under 127 cm⁻¹, which together add only 0.08.", "The lowest optical vibration's kinetic energy is 60% O and 30% P, and the highest one's 59% O and 40% P.", "For comparison, the crystal was relaxed again and calculated wholly in PBEsol, with a U of 3.5 eV on Fe. Its volume there is 0.9% larger. Its gap on the k-mesh is then 2.37 eV. That gives a mean electronic permittivity of 3.40 and a static one of 8.73, with the lowest vibration at 94 cm⁻¹. That relaxation, and any run in PBEsol with phonons or Berry phases, count in this record's times, but not in its values."]}, "run_times": {"this_property": ["r²SCAN+U finite-difference Γ-point phonons with their ground state (22 atoms, 40 k-points, spin-polarised): 8.6 min on 16 vCPUs (AMD EPYC).", "r²SCAN+U single point with Berry-phase polarisation, 67 runs (22 atoms, 60 k-points, spin-polarised): 9 to 42 s each on 16 vCPUs, summing to 25 min.", "HSE06 single point (22 atoms, 12 k-points, spin-polarised): 67 s on 16 vCPUs (Intel Xeon).", "HSE06 DFPT permittivity and Born charges with their ground state (22 atoms, 12 k-points, further k-points of its own for the field's response, spin-polarised): 8.9 min on 16 vCPUs (Intel Xeon).", "PBEsol+U single point (22 atoms, 40 k-points, spin-polarised): 40 s on 4 vCPUs (AMD EPYC).", "PBEsol+U single point (22 atoms, 144 k-points, spin-polarised): 26 s on 16 vCPUs (AMD EPYC).", "PBEsol+U relaxation (22 atoms, 40 k-points, spin-polarised, 6 steps): 19 s on 16 vCPUs (AMD EPYC).", "PBEsol+U single point with band energies, 2 runs (22 atoms, 144 k-points, spin-polarised): 46 s (bands at 92 k-points) and 54 s (bands at 154 k-points) on 16 vCPUs (AMD EPYC).", "PBEsol+U DFPT Γ-point phonons, permittivity and Born charges with their ground state (22 atoms, 60 k-points, further k-points of its own for the field's response, spin-polarised): 5.7 min on 16 vCPUs (Intel Xeon).", "Together these used 14 vCPU-hours."]}}